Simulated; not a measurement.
{"formula": "K3Os(SO2)(CN)4·H2O", "space_group": "P-1", "property": "surface energy and band edges", "of": {"face": "(0 1 0)", "termination": "H, with OH (out of ONH) at 0.29 Å, N (out of ONH) at 1.17 Å and KC at 1.99 Å beneath it as cut"}, "method": {"name": "r²SCAN+rVV10 on a slab, with HSE06 for the band edges that are marked so", "program": "dft", "known_error": "In our tests on ten faces, ionisation energies were on average 0.4 eV off in HSE06 and 0.8 in r²SCAN, and up to 1.1 and 1.7 too low (MgO), and seven faces' affinities 0.3 and 0.4 eV off on average, and up to 0.9 and 1.2; the surface energy is untested."}, "notes": ["The cut isn't flat, but goes round some atoms.", "The cut breaks 6.3 K–N (2.85 to 2.86 Å) and 3.2 K–O (3.05 Å) bonds per nm², besides 6.3 H···N (1.85 to 1.97 Å) hydrogen bonds, for the two new faces together.", "The slab is bare and stoichiometric. A learned potential (PET-OMat) chose its cut and starting positions, from which r²SCAN+rVV10 relaxed it, with its middle held. A reconstruction may have been missed.", "The values leave out spin–orbit coupling.", "The remaining notes are on the crystal's structure and ground state.", "The gap in r²SCAN+rVV10 is typically 20 to 30% too narrow, by our tests."], "values": {"surface_energy_J_per_m2": 0.22, "ionisation_energy_eV": 5.48, "electron_affinity_eV": 2.84, "ionisation_energy_hse06_eV": 5.99, "electron_affinity_hse06_eV": 2.53, "gap_at_face_eV": 2.64, "tensile_surface_stress_averaged_over_directions_N_per_m": 0.2, "outer_atoms_move_out_from_slab_middle_A": {"H": -0.45}}, "structure": {"cell": {"a": 7.863, "b": 8.732, "c": 8.913, "alpha": 84.56, "beta": 64.25, "gamma": 82.69}, "sites": [["K", "2i", -0.0001, 0.2478, 0.0831], ["K", "2i", 0.2213, 0.3813, 0.5702], ["K", "2i", 0.239, 0.8551, 0.4392], ["Os", "2i", 0.4932, 0.3411, 0.0587], ["C", "2i", 0.2888, 0.2208, 0.2342], ["C", "2i", 0.3195, 0.8476, 0.0013], ["C", "2i", 0.4159, 0.6301, 0.7637], ["C", "2i", 0.4146, 0.2834, 0.885], ["O", "2i", 0.081, 0.5349, 0.1237], ["O", "2i", 0.1706, 0.0439, 0.6894], ["O", "2i", 0.1898, 0.5912, 0.3275], ["N", "2i", 0.1576, 0.1656, 0.3378], ["N", "2i", 0.1956, 0.9459, 0.0443], ["N", "2i", 0.3602, 0.6337, 0.6611], ["N", "2i", 0.3749, 0.237, 0.7868], ["H", "2i", 0.0424, 0.0517, 0.7794], ["H", "2i", 0.2488, 0.0811, 0.7355], ["S", "2i", 0.2511, 0.5435, 0.1542]], "relaxed_in": "r²SCAN+rVV10", "starting_structure": "a measured one from the Crystallography Open Database", "slab": {"atoms": 108, "thickness_A": 26.0, "surface_cell": {"a": 7.86, "b": 8.91, "gamma": 115.7}}}, "ground_state": {"method": "r²SCAN+rVV10", "program": "dft", "energy_above_hull_meV_per_atom": 159, "magnetic_order": "none"}, "notes_on_the_results": {"notes": ["Another cut of this face gives 0.24 J/m²."]}, "run_times": {"this_property": ["The learned potential PET-OMat, first guess at the structure, which DFT may not use (36 atoms): 19 s on 4 vCPUs (AMD EPYC).", "The learned potential PET-OMat, screening and relaxations of candidate slabs, 4 runs: from 2.8 min (at most 128 atoms, 1 face) to 14 min (at most 128 atoms, 14 faces) on 16 vCPUs (Intel Xeon), summing to 29 min.", "r²SCAN+rVV10 relaxation in a fixed cell, 10 runs (cell with vacuum): from 25 s (72 atoms, 6 k-points, 6 steps) to 96 s (72 atoms, 4 k-points, 8 steps) on 16 vCPUs, summing to 9.6 min.", "r²SCAN+rVV10 single point, 18 runs: from 7 s (36 atoms, 3×3×3 k-mesh) to 86 s (108 atoms, 9 k-points, cell with vacuum) on 16 vCPUs, summing to 12 min.", "r²SCAN+rVV10 single point with band energies, 7 runs: from 7 s (36 atoms, 3×3×3 k-mesh, bands at 1 k-point) to 3.4 min (108 atoms, 9 k-points, bands at 20 k-points, cell with vacuum) on 16 vCPUs, summing to 11 min.", "HSE06 single point with band energies (36 atoms, 3×3×3 k-mesh, bands at 3 k-points): 40 s on 32 vCPUs (Intel Xeon).", "HSE06 single point, 5 runs (72 atoms, 4 k-points, cell with vacuum): 89 s to 2.9 min each on 16 vCPUs (Intel Xeon), summing to 9.9 min.", "Together these used 19 vCPU-hours.", "These runs were for 5 cuts of its faces together."]}}